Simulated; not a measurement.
{"subject": "Diffusion of one Sn adatom at a B step (with a triangular microfacet) of Rh(111)", "series": ["Adatoms at a B step (with a triangular microfacet) of Rh(111), in which the adatom changes", "Sn adatoms at a B step (with a triangular microfacet) of metals' close-packed faces, in which the substrate's metal changes"], "substrate": "The cell has Rh₉₆ and one adatom, in 10.69 × 12.54 Å at 90°, and is 24.7 Å high. It was cut from the fcc crystal (a = 3.780 Å in PBEsol), with close-packed rows along x, and its lowest 48 atoms are held. The slab is the vicinal (3 3 2) face, whose straight steps have no kinks and lie only five or six rows apart. The clean slab was relaxed in each semilocal method, also from one random shake, which found nothing lower by over 0.02 eV. No other reconstruction was tried, whatever the real face does.", "method": {"PBEsol": "Plane-wave PAW in the DFT code, with a cutoff of 420 eV (the middle of a smooth one), 3 × 3 k-points centred on Γ, Gaussian smearing of 0.15 eV extrapolated to zero, and a dipole correction. Sites and saddles were run without spin, unless a test of each found a lower magnetic state. Each site and saddle is converged to 0.03 eV/Å on DFT's own forces, and each saddle's DFT curvature along its path is negative or nearly zero, unless a doubt says otherwise. Forces had an SCF tolerance of 1e-6 eV an atom, which is looser than the default. Each energy had the default, and the program's search for lower electronic states. In a magnetic slab that search keeps the order of the slab's moments.", "r²SCAN+rVV10": "Converged in the same way at its own lattice constant (+0.2%), with a cutoff of 450 eV. Its points began at PBEsol's, and it had no search of its own for other sites or paths.", "RPBE": "Converged in the same way at its own lattice constant (+1.9%), with a cutoff of 420 eV. Its points began at PBEsol's, and it had no search of its own for other sites or paths.", "search": "The learned potential PET-MAD-S v1.6.0, corrected to this case's 28 PBEsol points, proposed the structures. From 19 unlike places it found 7 sites and traced 4 paths between sites, and 3 exchanges with one surface atom, of which DFT followed the lowest if it came within about 0.6 eV of the hops. Every energy here is DFT's, but which sites a saddle joins, and the stability of each point in other directions, rest on that corrected potential.", "left_out": "The energies have no zero-point or thermal part, and no spin–orbit coupling. The cell is neutral, and the surface has no defects but those named."}, "known_errors": ["Against 5 measured barriers along steps, r²SCAN+rVV10's median error is 35% (0.27 eV), and against 10 measured Ehrlich–Schwoebel barriers it is 0.15 eV (120% of their mean size), with 0.68 eV the worst. PBEsol's are 39% and 136%, and RPBE's 30% and 98%. Always guessing the median measured value would err by 18% and 0.05 eV (44%), so both miss our marks. It was noticed afterwards that one measured descent probably counts from a trap at the step's brink. Counted so, r²SCAN+rVV10's median error falls to 0.10 eV (85%), which still misses. Real steps have kinks, at which descent can be easier. On flat faces, mostly of metals, r²SCAN+rVV10's barriers have a median error of 26% against 87 measurements, which misses our mark of 20%.", "Against 26 measured adsorption energies of metal atoms, nearly all on metals, r²SCAN+rVV10's median error is 26% (0.53 eV; always guessing the measured median gives 15%), and it binds too strongly in 21. That misses our mark of 10%.", "A harder search from other starts, begun on another potential, was made for 7 random cases of this sort (1 slower one had not ended, and may do worse). It changed none of 27 barriers by over 0.03 eV, and 1 more had a value in only one of the searches. Rearranged structures are only met by chance, and it met one over 0.1 eV below the usual search's lowest in none of those cases.", "In 4 random cases at steps, one more layer with a finer k-mesh and more vacuum changed barriers by a mean of 0.02 eV (4% of their mean size) and at most 0.05 eV, and adsorption energies by a mean of 0.01 eV (1% or less of their mean size) and at most 0.01 eV. It changed one case's Ehrlich–Schwoebel barriers by more, from +0.09 to -0.06 eV by a hop, and from -0.07 to -0.16 by exchange. Wider terraces weren't tried. "], "meanings": "An adsorption energy is from the clean slab and the free atom, and is negative where the atom binds. The terrace's hop runs along the step, between the first and second rows behind the edge's own. A barrier for descending counts from the lowest site at the brink, or from the terrace's if the brink has none. An Ehrlich–Schwoebel barrier is the descent's saddle less that of the terrace's hop. In an exchange the adatom takes the place of an atom of the edge, and pushes it out to the step's foot. Exchange on the terrace and along the foot isn't covered, though on some (100) faces it is the terrace's easier move.", "doubts": ["Some of these results are doubtful; see the notes after them."], "energies_eV": {"barrier for hopping on the terrace": {"PBEsol": 0.131, "r²SCAN+rVV10": 0.146, "RPBE": 0.115}, "barrier for hopping along the step's foot": {"PBEsol": 0.468, "r²SCAN+rVV10": 0.444, "RPBE": 0.377}, "barrier for descending by a hop": {"PBEsol": 0.56, "r²SCAN+rVV10": 0.56, "RPBE": 0.485}, "Ehrlich–Schwoebel barrier, by a hop": {"PBEsol": 0.524, "r²SCAN+rVV10": 0.536, "RPBE": 0.456}, "barrier for descending by exchange": {"PBEsol": 0.605, "r²SCAN+rVV10": 0.51, "RPBE": 0.557}, "Ehrlich–Schwoebel barrier, by exchange": {"PBEsol": 0.569, "r²SCAN+rVV10": 0.486, "RPBE": 0.527}, "energy at the step's foot, from the terrace": {"PBEsol": -0.82, "r²SCAN+rVV10": -0.788, "RPBE": -0.604}, "adsorption energy at the step's foot": {"PBEsol": -5.861, "r²SCAN+rVV10": -5.765, "RPBE": -4.705}}, "agreement_between_methods": ["The barrier for hopping along the step's foot spans 0.091 eV among these 3 methods, or 21% of their mean size.", "The adsorption energy at the step's foot spans 1.156 eV among these 3 methods, or 21% of their mean size.", "Of descent by a hop and descent by exchange, descent by a hop is lower in PBEsol and RPBE, while descent by exchange is lower in r²SCAN+rVV10.", "They agree on the sign of each energy that more than one of them gives."], "rates_per_second": {"about": "At 25, 100, 250 and 400 °C, for crossing one copy of that saddle from the site that its barrier counts from, by transition-state theory with no tunnelling or recrossing. Every method takes PBEsol's prefactors, which treat the adatom alone, on a held slab, as a quantum harmonic oscillator. The prefactors haven't been checked against measurements, and an error of 0.1 eV in a barrier changes a rate 49-fold at 25 °C and 5.6-fold at 400 °C.", "hopping on the terrace": {"prefactor": "1.5e12, 1.5e12, 1.5e12, 1.5e12 (from vibrations of 2.0, 2.1 and 4.8 THz at the site, and 2.7 and 4.9 THz across the saddle)", "note": "The barrier is under 3 kT from 250 °C in PBEsol and RPBE, and from 400 °C in r²SCAN+rVV10. The motion is then no longer by separate hops, and the rate is only a scale.", "PBEsol": "9.3e9, 2.6e10, 8.4e10, 1.6e11", "r²SCAN+rVV10": "5.2e9, 1.6e10, 6.0e10, 1.2e11", "RPBE": "1.7e10, 4.3e10, 1.2e11, 2.1e11", "fastest_over_slowest": "3.3, 2.6, 2, 1.7"}, "hopping along the step's foot": {"prefactor": "1.6e12, 1.7e12, 1.7e12, 1.7e12 (from vibrations of 2.1, 3.4 and 4.1 THz at the site, and 3.9 and 4.6 THz across the saddle)", "PBEsol": "2.0e4, 7.9e5, 5.1e7, 5.2e8", "r²SCAN+rVV10": "5.2e4, 1.7e6, 8.7e7, 7.8e8", "RPBE": "7.0e5, 1.3e7, 3.9e8, 2.5e9", "fastest_over_slowest": "35, 17, 7.5, 4.8"}, "descending by a hop": {"prefactor": "1.3e12, 1.3e12, 1.3e12, 1.3e12 (from vibrations of 1.8, 2.1 and 4.8 THz at the site, and 3.0 and 4.9 THz across the saddle)", "PBEsol": "4.3e2, 3.4e4, 5.1e6, 8.1e7", "r²SCAN+rVV10": "4.3e2, 3.4e4, 5.1e6, 8.1e7", "RPBE": "8.0e3, 3.5e5, 2.7e7, 2.9e8", "fastest_over_slowest": "19, 10, 5.3, 3.6"}, "descending by exchange": {"prefactor": "1.5e12, 1.5e12, 1.5e12, 1.5e12 (assumed to be that for hopping on the terrace, so these rates may be tenfold off or more)", "PBEsol": "9.1e1, 1.0e4, 2.3e6, 4.5e7", "r²SCAN+rVV10": "3.7e3, 2.0e5, 1.9e7, 2.3e8", "RPBE": "5.9e2, 4.6e4, 6.6e6, 1.0e8", "fastest_over_slowest": "40, 19, 8.2, 5.1"}}, "sites_and_saddles_in_PBEsol": {"terrace site": {"nearest_neighbours_A": "3 Rh at 2.62", "distance_beyond_the_edge's_row_A": -3.77, "height_over_the_edge's_row_A": 2.17, "most_displaced_atom_of_the_slab": "Rh, by 0.08 Å", "adatom's_Bader_charge_e": 0.55, "adatom's_Hirshfeld_moment_muB": 0.0, "change_in_the_work_function_eV": -0.23, "atoms_around_the_adatom_A": "Sn 0.00 0.00 0.00; Rh -1.39 -0.41 -2.19; Rh 1.39 -0.41 -2.19; Rh 0.00 1.93 -1.78; Rh 0.00 -2.68 -2.60; Rh -2.68 1.88 -1.82; Rh 2.68 1.88 -1.82"}, "saddle on the terrace": {"energy_over_the_terrace_site_eV": 0.131, "nearest_neighbours_A": "2 Rh at 2.56", "distance_beyond_the_edge's_row_A": -3.36, "height_over_the_edge's_row_A": 2.2, "most_displaced_atom_of_the_slab": "Rh, by 0.07 Å", "adatom's_Bader_charge_e": 0.55, "adatom's_Hirshfeld_moment_muB": 0.0, "change_in_the_work_function_eV": -0.25, "adatom's_rough_share_of_the_motion_along_the_path": 0.96, "atoms_around_the_adatom_A": "Sn 0.00 0.00 0.00; Rh 0.68 -0.82 -2.33; Rh -0.72 1.54 -1.91; Rh 1.97 1.47 -1.88; Rh -2.03 -0.78 -2.27; Rh 0.65 3.72 -1.58; Rh 3.33 -0.78 -2.31; Rh -0.69 -3.07 -2.72; Rh -3.37 1.48 -1.94"}, "site at the brink": {"energy_over_the_terrace_site_eV": 0.095, "nearest_neighbours_A": "2 Rh at 2.61, 1 Rh at 2.65", "distance_beyond_the_edge's_row_A": -1.5, "height_over_the_edge's_row_A": 2.15, "most_displaced_atom_of_the_slab": "Rh, by 0.06 Å", "adatom's_Bader_charge_e": 0.54, "adatom's_Hirshfeld_moment_muB": 0.0, "change_in_the_work_function_eV": -0.22, "atoms_around_the_adatom_A": "Sn 0.00 0.00 0.00; Rh -1.38 -0.40 -2.18; Rh 1.39 -0.40 -2.18; Rh 0.00 1.90 -1.85; Rh 0.00 -2.63 -2.59; Rh -2.68 1.86 -1.85; Rh 2.68 1.86 -1.85"}, "saddle of the descent by a hop": {"energy_over_the_terrace_site_eV": 0.656, "nearest_neighbours_A": "2 Rh at 2.52", "distance_beyond_the_edge's_row_A": 1.14, "height_over_the_edge's_row_A": 1.76, "most_displaced_atom_of_the_slab": "Rh, by 0.11 Å", "adatom's_Bader_charge_e": 0.53, "adatom's_Hirshfeld_moment_muB": 0.0, "change_in_the_work_function_eV": -0.25, "adatom's_rough_share_of_the_motion_along_the_path": 0.99, "atoms_around_the_adatom_A": "Sn 0.00 0.00 0.00; Rh -1.44 -0.79 -1.90; Rh 1.44 -0.79 -1.90; Rh 0.00 -3.01 -2.28; Rh 0.00 0.45 -3.78; Rh -4.02 -0.81 -1.94; Rh 4.03 -0.81 -1.94"}, "saddle of the descent by exchange": {"energy_over_the_terrace_site_eV": 0.7, "nearest_neighbours_A": "1 Rh at 2.53, 2 Rh at 2.62", "distance_beyond_the_edge's_row_A": -0.76, "height_over_the_edge's_row_A": 1.64, "most_displaced_atom_of_the_slab": "Rh, by 1.10 Å, with its neighbours 2 Rh at 2.48, 1 Sn at 2.53, 2 Rh at 2.78, 1 Rh at 2.90 Å", "adatom's_Bader_charge_e": 0.5, "adatom's_Hirshfeld_moment_muB": 0.0, "change_in_the_work_function_eV": -0.13, "adatom's_rough_share_of_the_motion_along_the_path": 0.3, "atoms_around_the_adatom_A": "Sn 0.00 0.00 0.00; Rh 0.00 2.12 -1.38; Rh 1.40 -1.25 -1.82; Rh -1.41 -1.25 -1.82; Rh 2.57 1.07 -1.46; Rh -2.58 1.07 -1.47; Rh 0.00 0.00 -3.74; Rh 0.00 -3.44 -2.22"}, "site at the step's foot": {"energy_over_the_terrace_site_eV": -0.82, "nearest_neighbours_A": "1 Rh at 2.68, 2 Rh at 2.71, 2 Rh at 2.74", "distance_beyond_the_edge's_row_A": 2.4, "height_over_the_edge's_row_A": 0.11, "most_displaced_atom_of_the_slab": "Rh, by 0.07 Å", "adatom's_Bader_charge_e": 0.53, "adatom's_Hirshfeld_moment_muB": 0.0, "change_in_the_work_function_eV": -0.06, "atoms_around_the_adatom_A": "Sn 0.00 0.00 0.00; Rh 0.00 -1.12 -2.44; Rh 1.35 1.19 -2.02; Rh -1.35 1.19 -2.02; Rh 1.35 -2.34 -0.49; Rh -1.35 -2.34 -0.49; Rh 2.69 -1.08 -2.38; Rh -2.69 -1.08 -2.38; Rh 0.00 3.46 -1.64"}, "saddle along the step's foot": {"energy_over_the_terrace_site_eV": -0.352, "nearest_neighbours_A": "1 Rh at 2.52, 1 Rh at 2.53, 2 Rh at 2.99", "distance_beyond_the_edge's_row_A": 2.41, "height_over_the_edge's_row_A": 0.2, "most_displaced_atom_of_the_slab": "Rh, by 0.15 Å", "adatom's_Bader_charge_e": 0.59, "adatom's_Hirshfeld_moment_muB": 0.0, "change_in_the_work_function_eV": -0.11, "adatom's_rough_share_of_the_motion_along_the_path": 0.98, "atoms_around_the_adatom_A": "Sn 0.00 0.00 0.00; Rh 0.00 1.27 -2.17; Rh 0.00 -2.47 -0.56; Rh 1.34 -1.07 -2.44; Rh -1.33 -1.07 -2.44; Rh -2.68 -2.35 -0.59; Rh 2.68 -2.35 -0.59; Rh -2.69 1.20 -2.14; Rh 2.69 1.20 -2.14; Rh -1.35 3.47 -1.75; Rh 1.35 3.47 -1.75"}}, "clean_surface": {"work_function_eV": {"PBEsol": 5.09, "r²SCAN+rVV10": 5.02, "RPBE": 4.78}, "largest_Hirshfeld_moment_of_an_atom_muB": {"PBEsol": 0.0, "r²SCAN+rVV10": 0.73, "RPBE": 0.0}}, "free_atom": {"moment_muB": {"PBEsol": 2.0, "r²SCAN+rVV10": 2.0, "RPBE": 2.0}, "has_fractional_occupations_in": ["PBEsol"]}, "notes_on_the_results": {"doubts": ["The clean slab is magnetic in r²SCAN+rVV10 (up to 0.73 μB on an atom), but not in PBEsol and RPBE. That magnetism may be an error of the functional, which its values then carry."]}, "run_times": ["r²SCAN+rVV10 relaxation of a bulk metal in the DFT code (1 atoms): 9 s on 8 vCPUs (AMD EPYC).", "r²SCAN+rVV10 relaxation of a clean slab (96 atoms): 7,066 s on 16 vCPUs (AMD EPYC).", "PBEsol relaxation of a bulk metal in the DFT code (1 atoms): 8 s on 8 vCPUs (AMD EPYC).", "PBEsol relaxation of a clean slab, 2 runs (96 atoms): 196 to 647 s each on 16 vCPUs (AMD EPYC).", "search for sites and paths on the learned potential PET-MAD-S v1.6.0 (97 atoms): 411 s on 8 vCPUs (AMD EPYC).", "PBEsol single points that steer the search in the DFT code, 5 runs (97 atoms): 12 to 17 s each on one H100.", "search for sites and paths on the learned potential PET-MAD-S v1.6.0, corrected to the DFT points so far, 3 runs (97 atoms): 256 to 520 s each on 8 vCPUs (AMD EPYC).", "PBEsol points that settle a minimum, and its search for lower states, in the DFT code, 3 runs (97 atoms): 38 to 41 s each on one H100.", "PBEsol points that settle a saddle, and its search for lower states, in the DFT code, 4 runs (97 atoms): 42 to 44 s each on one H100.", "PBEsol single point of a clean slab, with the search for lower states, in the DFT code (96 atoms): 812 s on 16 vCPUs (AMD EPYC).", "PBEsol states of a free atom in the DFT code (1 atoms): 70 s on 8 vCPUs (AMD EPYC).", "PBEsol single points for the adatom's vibrations in the DFT code, 6 runs (97 atoms): 22 to 40 s each on one H100.", "r²SCAN+rVV10 single point of a clean slab, with the search for lower states, in the DFT code (96 atoms): 1,578 s on 16 vCPUs (AMD EPYC).", "r²SCAN+rVV10 states of a free atom in the DFT code (1 atoms): 148 s on 8 vCPUs (AMD EPYC).", "r²SCAN+rVV10 points that settle a minimum, and its search for lower states, in the DFT code, 3 runs (97 atoms): 53 to 70 s each on one H100.", "r²SCAN+rVV10 points that settle a saddle, and its search for lower states, in the DFT code, 4 runs (97 atoms): 63 to 85 s each on one H100.", "RPBE relaxation of a bulk metal in the DFT code (1 atoms): 8 s on 8 vCPUs (AMD EPYC).", "RPBE relaxation of a clean slab, 2 runs (96 atoms): 241 to 549 s each on 16 vCPUs (AMD EPYC).", "RPBE single point of a clean slab, with the search for lower states, in the DFT code (96 atoms): 771 s on 16 vCPUs (AMD EPYC).", "RPBE states of a free atom in the DFT code (1 atoms): 39 s on 8 vCPUs (AMD EPYC).", "RPBE points that settle a minimum, and its search for lower states, in the DFT code, 3 runs (97 atoms): 33 to 50 s each on one H100.", "RPBE points that settle a saddle, and its search for lower states, in the DFT code, 4 runs (97 atoms): 37 to 55 s each on one H100."]}